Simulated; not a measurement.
{"formula": "Yb2SiS4", "space_group": "P2_1/m", "property": "spin–orbit splittings at the band edges", "method": {"name": "r²SCAN with spin–orbit coupling", "program": "dft", "known_error": "In our tests on 11 semiconductors with no atom heavier than tellurium, r²SCAN's split-off energies were typically 5% under the measured ones (in Carrier and Wei, arXiv:cond-mat/0403409), while its gaps are usually too narrow, and its spin splittings have had only one test against measurement (Sakano et al., arXiv:1205.3005)."}, "notes": ["The bands, and so the gap, were made self-consistent with spin–orbit coupling, with no atom moved.", "The remaining notes are on the crystal's structure and ground state.", "r²SCAN binds trivalent Yb too weakly, by about 0.6 eV for each Yb atom beyond its usual error, and divalent YbCl₂ by 0.4, in our tests against measurement.", "r²SCAN puts ytterbium's filled 4f states too high, so the real gap may be much wider than r²SCAN's.", "With spin–orbit coupling a gap in r²SCAN is usually too narrow, so it needn't be nearer the real one than the gap without."], "caution": "The crystal's structure or ground state is in some doubt; see the notes after the results.", "structure": {"cell": {"a": 6.386, "b": 6.53, "c": 7.602, "beta": 107.46}, "sites": [["Yb", "2e", 0.2199, 0.25, 0.0538], ["Yb", "2e", 0.2515, 0.25, 0.563], ["Si", "2e", 0.7621, 0.25, 0.1939], ["S", "2e", 0.5718, 0.25, 0.3783], ["S", "2e", 0.5821, 0.25, 0.9119], ["S", "4f", 0.0118, 0.5015, 0.7463]], "relaxed_in": "r²SCAN", "starting_structure": "a calculated one from the Open Quantum Materials Database"}, "values": {"r²SCAN_gap_without_the_coupling_eV": 0.14, "r²SCAN_gap_with_the_coupling_eV": 0.0}, "ground_state": {"method": "r²SCAN", "program": "dft", "energy_above_hull_meV_per_atom": 62, "magnetic_order": "none"}, "notes_on_the_results": {"notes": ["With the coupling any gap is under 0.05 eV in this functional, so there are no band edges to tell of.", "The remaining notes are on the crystal's structure and ground state.", "Another structure of this formula, one built by analogy with a form of Ca₂SiS₄, in space group Pnma, lies 54 meV per atom below the crystal.", "Spin–orbit coupling takes the ground state's density of states at the Fermi level from 0.00 to 5.66 per eV per atom."]}, "run_times": {"this_property": ["r²SCAN+SOC single point with band energies (14 atoms, 48 k-points, with a search for the band edges over many further k-points): 10 s on 16 vCPUs (AMD EPYC)."]}}